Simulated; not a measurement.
{"formula": "Mg2Ge", "space_group": "Fm-3m", "property": "the elastic constants, and the bulk, shear and Young's moduli", "method": {"name": "small strains, starting from the crystal as relaxed in vdW-DF2", "program": "VASP 6.6.1", "run_in": "vdW-DF2", "as_run": ["VASP strained the relaxed crystal, in vdW-DF2."], "in_general": "The cell is strained slightly along each independent direction, its atoms are relaxed, and the elastic constants are read from the stresses, in the ground state's own method and magnetic order. The moduli are Hill's means for a dense polycrystal at 0 K. They say how a perfect crystal gives at first, and nothing of when it yields or breaks. Our DFT code, VASP or ABINIT gives the forces and stresses, and our own scripts fit the constants to them. Outside our DFT code they also relax the atoms, and they correct VASP's stress for its cutoff."}, "notes": ["VASP strained the relaxed crystal, in vdW-DF2."], "structure": {"cell": {"a": 6.489}, "sites": [["Mg", "8c", 0.25, 0.25, 0.25], ["Ge", "4a", 0, 0, 0]], "relaxed_in": "vdW-DF2", "starting_structure": "a measured one from the Crystallography Open Database"}, "values": {"bulk_modulus_in_GPa": 44, "shear_modulus_in_GPa": 38, "Young's_modulus_in_GPa": 89}, "notes_on_the_results": {"notes": ["Elastic constants in GPa (atoms relaxed under strains of about 1%): C₁₁ = 97.2, C₁₂ = 17.8, C₄₄ = 37.5.", "A polycrystal, by Hill's mean: bulk modulus 44.3 GPa, shear modulus 38.4 GPa, Young's modulus 89.3 GPa, Poisson's ratio 0.16."]}, "run_times": {"this_calculation": ["The learned potential PET-OMat, finite-difference Hessian to precondition DFT's relaxation, 2 runs (3 atoms): 9 s each on 4 vCPUs (AMD EPYC).", "VASP, vdW-DF2 relaxation in a fixed cell for the elastic constants, 2 runs (3 atoms, 16×16×16 k-mesh, 2 steps): 2.3 to 3.1 min each on 16 vCPUs (AMD EPYC).", "Together these used 88 vCPU-minutes."]}}